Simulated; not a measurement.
{"formula": "La2Pd2Au", "space_group": "Cmmm", "property": "electric field gradients and quadrupole couplings", "method": {"name": "r²SCAN", "program": "our DFT code", "known_error": "These runs use's own PAW data, which differ from the ground state's."}, "notes": ["The gradients are for atoms at rest. Vzz is the tensor's principal value of largest size. A coupling is the size of eQVzz/h, for the isotope's tabulated quadrupole moment Q (Stone, IAEA, INDC(NDS)-0833, 2021).", "Spin–orbit coupling is left out, which can move the gradients at and beside Au. In our tests it moved some heavy elements' by next to nothing, and Bi's in Bi₂Se₃ by over half."], "caution": "Some of these results are doubtful; see the notes after them.", "structure": {"cell": {"a": 4.114, "b": 15.003, "c": 3.876}, "sites": [["La", "4i", 0, 0.1255, 0], ["Pd", "4j", 0, 0.3115, 0.5], ["Au", "2c", 0.5, 0, 0.5]], "relaxed_in": "r²SCAN", "starting_structure": "a guess, made by putting other elements into another crystal's structure, and relaxing or resizing it with learned potentials"}, "values": {"sites": {"La": {"Vzz_1e21_V_per_m2": 6.91, "asymmetry": 0.24, "isotope": "139La", "quadrupole_coupling_size_MHz": 34.4, "highest_NQR_line_MHz": 7.34}, "Pd": {"Vzz_1e21_V_per_m2": -14.8, "asymmetry": 0.94, "isotope": "105Pd", "quadrupole_coupling_size_MHz": 236, "highest_NQR_line_MHz": 63.1}, "Au": {"Vzz_1e21_V_per_m2": -29.5, "asymmetry": 0.08, "Vzz_axis": "along b (towards a neighbouring Pd)", "isotope": "197Au", "quadrupole_coupling_size_MHz": 390, "highest_NQR_line_MHz": 195}}}, "ground_state": {"method": "r²SCAN", "program": "our DFT code", "energy_above_hull_meV_per_atom": 3, "magnetic_order": "none"}, "notes_on_the_results": {"notes": ["By Löwdin's projections in our DFT code, Au's d orbitals hold 9.64 electrons, and dxy + dx²−y² − (dxz + dyz)/2 − dz² is +0.03, with z along the axis of Vzz. These counts move charge from anions to cations, so they compare only between sites with like neighbours, and to about 0.03 electron. A positive imbalance makes Vzz more positive, but uneven p orbitals, which aren't counted, often outweigh it.", "The gradient at Pd is what is left of large parts that cancel. In our repeats of gradients over 0.3 × 10²¹ V/m² that passed our other checks, our DFT code's and VASP's sizes differed by over a quarter at 3 of 36 sites of Pd.", "The gradient at Au is less sure than the known error says. Those of linear gold(I) were 11 to 38% too small, and those of square-planar gold(III) up to 1.9 mm/s off, most of all where the measured one is near zero.", "At La and Pd, a coarser mesh of k-points may change the gradient by up to a quarter, or by 0.04 × 10²¹ V/m² where it is small.", "Where the asymmetry is near 1, Vzz's sign and axis say little.", "The remaining notes are on the crystal's structure and ground state.", "Learned potentials relaxed some other structures of this formula and put them higher, and DFT didn't calculate them, so one may still be lower."]}, "run_times": {"this_property": ["Our DFT code, r²SCAN single point with electric field gradients (5 atoms, 3,234 k-points): 2.3 min on 4 vCPUs (Intel Xeon).", "Our DFT code, r²SCAN single point with electric field gradients on a coarser k-mesh as a check (5 atoms, 1,728 k-points): 60 s on 4 vCPUs (Intel Xeon).", "Our DFT code, r²SCAN single point (5 atoms, 792 k-points): 31 s on 4 vCPUs (AMD EPYC).", "Together these used 15 vCPU-minutes."]}}